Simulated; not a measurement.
{"formula": "Ba4LaPu3O12", "space_group": "C2/m", "property": "electric field gradients and quadrupole couplings", "method": {"name": "r²SCAN+U (U = 1 eV on Pu)", "program": "dft", "known_error": "In our tests on 74 crystals, none a known magnet or with a U, 83 quadrupole couplings lay typically 10% from the measured ones, but small ones can be far off, and in four salts with nearly degenerate d orbitals Fe's Mössbauer splittings were mostly 1.6 to 3 times too large."}, "notes": ["The gradients are for atoms at rest. Vzz is the tensor's principal value of largest size. A coupling is the size of eQVzz/h, for the isotope's tabulated quadrupole moment Q (Stone, IAEA, INDC(NDS)-0833, 2021). A site's number counts its element's sites in the structure's order.", "Spin–orbit coupling is left out, which can move the gradients at and beside Pu. In our tests it moved some heavy elements' by next to nothing, and Bi's in Bi₂Se₃ by over half.", "The gradients are those of the magnetic state, whose order, uneven filling of the orbitals or slight distortion can give a site a gradient or an asymmetry that the structure's symmetry forbids. Where it makes a site's atoms differ, the largest is given. An NQR line leaves out the hyperfine field of that order, which would split it.", "The remaining notes are on the crystal's structure and ground state.", "With spin–orbit coupling a gap in r²SCAN+U is usually too narrow, so it needn't be nearer the real one than the gap without.", "r²SCAN+U can choose the wrong magnetic order, or give one to a crystal that really has none.", "With a U, an order of the f orbitals can distort a crystal far more than it really does."], "caution": "Some of these results are doubtful; see the notes after them.", "structure": {"cell": {"a": 8.791, "b": 12.549, "c": 7.658, "beta": 125.01}, "sites": [["Ba", "2a", 0, 0, 0], ["Ba", "2b", 0, 0.5, 0], ["Ba", "4f", 0.25, 0.25, 0.5], ["La", "2c", 0, 0, 0.5], ["Pu", "2d", 0, 0.5, 0.5], ["Pu", "4e", 0.25, 0.25, 0], ["O", "4g", 0, 0.2882, 0], ["O", "4i", 0.3047, 0, 0.5738], ["O", "8j", 0.0818, 0.133, 0.7564], ["O", "8j", 0.1583, 0.377, 0.7403]], "relaxed_in": "r²SCAN+U (U = 1 eV on Pu)", "starting_structure": "a calculated one from the Alexandria database"}, "values": {"sites": {"Ba1": {"Vzz_1e21_V_per_m2": -3.57, "asymmetry": 0.73, "isotope": "137Ba", "quadrupole_coupling_size_MHz": 20.3, "highest_NQR_line_MHz": 11.0}, "Ba2": {"Vzz_1e21_V_per_m2": 25.9, "asymmetry": 0.19, "isotope": "137Ba", "quadrupole_coupling_size_MHz": 148, "highest_NQR_line_MHz": 74.5}, "Ba3": {"Vzz_1e21_V_per_m2": -11.8, "asymmetry": 0.91, "isotope": "137Ba", "quadrupole_coupling_size_MHz": 67.4, "highest_NQR_line_MHz": 38.0}, "La": {"Vzz_1e21_V_per_m2": 8.86, "asymmetry": 0.03, "Vzz_axis": "at 74° to its shortest bond (to O)", "isotope": "139La", "quadrupole_coupling_size_MHz": 44.1, "highest_NQR_line_MHz": 9.45}, "Pu1": {"Vzz_1e21_V_per_m2": null}, "Pu2": {"Vzz_1e21_V_per_m2": null}, "O1": {"Vzz_1e21_V_per_m2": -1.81, "asymmetry": 0.74, "isotope": "17O", "quadrupole_coupling_size_MHz": 1.12, "highest_NQR_line_MHz": 0.309}, "O2": {"Vzz_1e21_V_per_m2": -1.95, "asymmetry": 0.74, "isotope": "17O", "quadrupole_coupling_size_MHz": 1.21, "highest_NQR_line_MHz": 0.333}, "O3": {"Vzz_1e21_V_per_m2": -1.62, "asymmetry": 0.49, "isotope": "17O", "quadrupole_coupling_size_MHz": 1.0, "highest_NQR_line_MHz": 0.288}, "O4": {"Vzz_1e21_V_per_m2": 1.63, "asymmetry": 0.22, "isotope": "17O", "quadrupole_coupling_size_MHz": 1.01, "highest_NQR_line_MHz": 0.3}}}, "ground_state": {"method": "r²SCAN+U", "program": "dft", "energy_above_hull_meV_per_atom": 30, "magnetic_order": "antiferromagnetic"}, "notes_on_the_results": {"notes": ["In 10²¹ V/m², Vzz comes out as −4.18 (asymmetry 0.38) at Pu1 and −35.6 (asymmetry 0.36) at Pu2. That isn't given as a value, since the f shell may be partly filled, and this calculation can't be relied on for which of its orbitals are filled.", "Where the asymmetry is near 1, Vzz's sign and axis say little.", "The remaining notes are on the crystal's structure and ground state.", "The crystal's relaxation began in space group Im-3m with 20 atoms in the primitive cell, and didn't keep that symmetry.", "The ground state's moments on plutonium are the spins alone, without the orbital moments that spin–orbit coupling brings. The real moments on plutonium, and their order, may be quite different, or they may vanish.", "The electrons with a U may settle in several states, and this is the lowest that a search found in this cell.", "The ground state's band edges weren't searched for again with spin–orbit coupling, so its gap with that may be too wide."]}, "run_times": {"this_property": ["r²SCAN+U single point with electric field gradients (40 atoms, 54 k-points, spin-polarised): 89 s on 16 vCPUs (AMD EPYC)."]}}